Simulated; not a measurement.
{"formula": "Sr3Pd6As4P2", "space_group": "Immm", "property": "relaxed structure and formation energy", "method": {"name": "r²SCAN", "program": "dft", "known_error": "On compounds other than oxides and halides in our tests, it missed measured formation enthalpies by 0.06 eV per atom and volumes by 1.6% on average. Its competing phases and elements may have used any of our builds. Put on one zero, their energies agreed within 0.13 meV per atom in nine of ten, but about one magnetic run in fifty ended in another state."}, "notes": ["A learned potential took the relaxation's first steps, and DFT finished it. No distortion of lower symmetry was looked for, except any that an order of spins or orbitals brings, so the crystal may be unstable against one.", "The hull is built from a list of measured and predicted phases of these elements, in the same method. Most of those were relaxed by a learned potential and then loosely by DFT, which in a few left the potential's cell as it was.", "In our tests the cohesive energies of 22 transition metals missed by 0.4 eV per atom on average, and a compound carries its elements' errors in proportion.", "The states at the Fermi level are averaged over about 0.1 eV.", "A label such as Sr1 counts that element's sites, in the structure's order.", "Our list of phases has no other structure of this formula, so none was compared."], "structure": {"cell": {"a": 4.336, "b": 10.082, "c": 13.177}, "sites": [["Sr", "2a", 0, 0, 0], ["Sr", "4i", 0, 0, 0.3273], ["Pd", "4h", 0, 0.2282, 0.5], ["Pd", "8l", 0, 0.2571, 0.1485], ["As", "8l", 0, 0.3731, 0.3296], ["P", "4g", 0, 0.3902, 0]], "relaxed_in": "r²SCAN", "before_relaxation": {"source": "a calculated one, made by putting other elements into a structure from the Materials Project or the Crystallography Open Database and relaxing it with the learned potential PET-OMat", "space_group": "Immm", "cell": {"a": 4.376, "b": 10.178, "c": 13.266}, "sites": [["Sr", "2a", 0, 0, 0], ["Sr", "4i", 0, 0, 0.3285], ["Pd", "4h", 0, 0.2324, 0.5], ["Pd", "8l", 0, 0.258, 0.1481], ["As", "8l", 0, 0.3715, 0.3296], ["P", "4g", 0, 0.3906, 0]]}}, "values": {"formation_energy_eV_per_atom": -0.868, "energy_above_hull_meV_per_atom": 0, "cohesive_energy_eV_per_atom": 4.08, "band_gap_eV": 0.0, "states_at_fermi_level_per_eV_per_atom": 0.37, "unenhanced_sommerfeld_coefficient_mJ_per_K2_per_mol_of_atoms": 0.86, "density_g_per_cm3": 7.28, "volume_Å3_per_atom": 19.2, "magnetic_order": "none", "dimensions_of_bonding": 3, "is_polar": false, "nearest_neighbours_Å": {"P–P": 2.21, "Pd–P": 2.37, "Pd–As": 2.55, "Sr–Pd": 3.24}, "neighbours": {"Sr1": "8 Pd (4 at 3.25 and 4 at 3.49 Å) and 8 As at 3.37 Å", "Sr2": "8 Pd (2 at 3.24, 4 at 3.29 and 2 at 3.50 Å), 4 As at 3.26 Å and 4 P at 3.33 Å [2 more As at 3.76 Å]", "Pd1": "2 P at 2.47 Å, 2 As at 2.68 Å, 4 Pd at 2.92 Å and 4 Sr (2 at 3.24 and 2 at 3.49 Å) [PdP₂As₂ tetrahedron, angles 105 to 122°]", "Pd2": "1 P at 2.37 Å, 3 As (2 at 2.55 and 1 at 2.66 Å), 2 Pd at 2.92 Å and 4 Sr (1 at 3.25, 2 at 3.29 and 1 at 3.50 Å) [PdPAs₃ tetrahedron, angles 97 to 119°; 2 more Pd at 3.45 Å]", "As": "4 Pd (2 at 2.55, 1 at 2.66 and 1 at 2.68 Å), 1 As at 2.56 Å and 4 Sr (2 at 3.26 and 2 at 3.37 Å)", "P": "1 P at 2.21 Å, 4 Pd (2 at 2.37 and 2 at 2.47 Å) and 4 Sr at 3.33 Å"}, "lowest_mixture_of_other_formulas": [{"formula": "Sr2Pd3As3", "space_group": "Immm", "share_of_atoms": 0.711, "formation_energy_eV_per_atom": -0.951, "structure_is_by_analogy": true}, {"formula": "SrPd4P2", "space_group": "Pnma", "share_of_atoms": 0.156, "formation_energy_eV_per_atom": -0.808, "structure_is_by_analogy": true}, {"formula": "PdP2", "space_group": "C2/c", "share_of_atoms": 0.133, "formation_energy_eV_per_atom": -0.497, "structure_is_from": "the Materials Project"}], "energy_above_that_mixture_meV_per_atom": 0}, "notes_on_the_results": {"notes": ["Through its 8 As, Sr1 shares faces with 4 Sr, edges with 4 Sr and 8 Pd, and corners with 16 Pd. Through its 4 As and 4 P, Sr2 shares faces with 4 Sr, edges with 4 Sr and 8 Pd, and corners with 16 Pd. Through its 2 As and 2 P, Pd1 shares edges with 4 Sr and 4 Pd, and corners with 8 Sr and 4 Pd (Pd–P/As–Pd 121 to 122°). Through its 3 As and 1 P, Pd2 shares edges with 4 Sr and 4 Pd, and corners with 8 Sr and 4 Pd (Pd–P/As–Pd 111 to 121°).", "The formation energy is relative to fcc Sr (ferromagnetic in r²SCAN, unlike the real metal; the moments lower that metal by about 8 meV per Sr atom), fcc Pd (ferromagnetic in r²SCAN, unlike the real metal; the moments lower that metal by about 10 meV per Pd atom), black As (not its usual form) and black P (measured enthalpies usually start from red P or else from white P, which lies higher).", "No lower state came from starting with parallel spins."]}, "run_times": {"relaxation_and_ground_state": ["The learned potential PET-MAD, first guess at the structure, which DFT may not use (15 atoms): 14 s on 4 vCPUs (AMD EPYC).", "r²SCAN single point, 2 runs (15 atoms): 18 s (135 k-points, light settings) and 20 s (40 k-points, spin-polarised) on 4 vCPUs (AMD EPYC).", "r²SCAN single point, 3 runs (15 atoms): from 9 s (135 k-points, spin-polarised, light settings) to 14 s (324 k-points) on 16 vCPUs (AMD EPYC), summing to 35 s.", "r²SCAN relaxation (15 atoms, 135 k-points, 6 steps): 18 s on 16 vCPUs (AMD EPYC).", "r²SCAN single point with band energies (15 atoms, 160 k-points, bands at 148 k-points): 24 s on 16 vCPUs (AMD EPYC).", "Together these used 24 vCPU-minutes."]}}